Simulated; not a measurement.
{"formula": "FeGa3", "space_group": "P4_2/mnm", "property": "Bader charges", "method": {"name": "r²SCAN, with Bader's analysis of the density", "program": "our DFT code", "known_error": "In our tests on over 100 crystals, our DFT code's and VASP's mean charges of an element differed by 0.01 e in the median, and by about 0.3 e at most, in perchlorates, where our DFT code's match a calculation with all the electrons."}, "notes": ["A Bader charge is not an oxidation state: in a salt it's usually smaller, and in an alloy it also counts how the atoms share the space.", "Our own script averages the atoms' charges, and gives any maximum of the density on a bond between two like atoms of a non-metal or metalloid to those atoms.", "The remaining notes are on the crystal's structure and ground state.", "In an intermetallic compound, boride, carbide or silicide of a transition metal, the gap in r²SCAN can be too wide as well as too narrow."], "values": {"mean_charges_e": {"Fe": -0.48, "Ga": 0.16}, "mean_basin_volumes_Å3": {"Fe": 13.2, "Ga": 16.3}}, "structure": {"cell": {"a": 6.185, "c": 6.495}, "sites": [["Fe", "4f", 0.157, 0.157, 0], ["Ga", "4c", 0, 0.5, 0], ["Ga", "8j", 0.3447, 0.3447, 0.2637]], "relaxed_in": "r²SCAN", "starting_structure": "a measured one from the Crystallography Open Database"}, "ground_state": {"method": "r²SCAN", "program": "our DFT code", "energy_above_hull_meV_per_atom": 0, "magnetic_order": "none"}, "run_times": {"this_property": ["Our DFT code, r²SCAN single point with Bader charges (16 atoms, 150 k-points): 62 s on 4 vCPUs (Intel Xeon)."]}}